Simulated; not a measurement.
{"formula": "CsNa2Y2(BO3)(PO4)2", "space_group": "Cmcm", "property": "refractive index and optical absorption", "method": {"name": "r²SCAN by independent particles, moved to HSE06's gap, without excitons, local fields, phonons or spin–orbit coupling", "program": "dft", "known_error": "In our tests on 54 crystals with direct gaps over 1.2 eV, it missed the refractive index measured below the gap by 3% on average, while Abbe numbers were about a quarter too high, and absorption near the edge was often only half the measured."}, "notes": ["The onsets share the error of HSE06's gap. In our tests on 19 crystals other than halides to which it gave over 6 eV, HSE06 missed the measured gap, mostly an edge of absorption, by 0.65 eV on average, and was usually too narrow.", "The remaining notes are on the crystal's structure and ground state.", "The gap in r²SCAN is typically 20 to 30% too narrow, by our tests."], "structure": {"cell": {"a": 6.96, "b": 14.947, "c": 10.614}, "sites": [["Cs", "4c", 0, 0.0186, 0.25], ["Na", "8g", 0.2422, 0.2594, 0.25], ["Y", "8f", 0, 0.3812, 0.0301], ["B", "4c", 0, 0.4827, 0.25], ["P", "8f", 0, 0.1839, 0.525], ["O", "4c", 0, 0.3896, 0.25], ["O", "8f", 0, 0.2244, 0.1084], ["O", "8f", 0, 0.266, 0.6143], ["O", "8f", 0, 0.4765, 0.6341], ["O", "16h", 0.1792, 0.1266, 0.5498]], "relaxed_in": "r²SCAN", "starting_structure": "a calculated one from the Open Quantum Materials Database"}, "values": {"refractive_index_at_long_wavelengths": 1.62, "electronic_permittivity": 2.62, "refractive_index_at_589_nm": 1.63, "refractive_index_at_589_nm_by_polarisation": {"along a": 1.62, "along b": 1.64, "along c": 1.64}, "birefringence_at_long_wavelengths": 0.025, "birefringence_at_589_nm": 0.026, "abbe_number": 65, "onset_of_direct_absorption_at_1_per_μm_eV": 7.56, "onset_above_band_gap_eV": 0.82, "onset_of_direct_absorption_at_10_per_μm_eV": 7.94, "direct_absorption_at_589_nm_per_μm": 0, "efficiency_of_an_ideal_solar_cell_0.5_μm_thick_by_direct_absorption_percent": 0.0}, "ground_state": {"method": "r²SCAN", "program": "dft", "energy_above_hull_meV_per_atom": 0, "magnetic_order": "none"}, "notes_on_the_results": {"notes": ["Every transition is moved up by 1.05 eV, which makes the least direct gap 6.76 eV, as in HSE06. That is also its band gap, to within 0.02 eV.", "The transition across r²SCAN's least direct gap, at Γ, is weak: its Kane energy 2|p|²/m is 0.03 eV, as a mean over polarisations (0.00 along a, 0.00 along b and 0.09 along c). The first transition at that point whose mean Kane energy is 1 eV or more lies 1.47 eV higher.", "Direct absorption that is under 1 per μm, but can still matter in a thick piece, begins at the least direct gap of 6.76 eV.", "Some polarisation reaches 1 per μm at 7.50 eV, and at 7.76 eV all of them do, a spread of 0.25 eV. By axis, it is first reached at 7.76 eV along a, 7.50 eV along b and 7.54 eV along c.", "Up to 14 eV, the mean ε₂, smoothed by 0.1 eV, has peaks of 2.8 at 8.6 eV, 3.1 at 10.5 eV and 2.3 at 11.8 eV."]}, "run_times": {"this_property": ["HSE06 single point with band energies (38 atoms, 12 k-points, bands at 3 k-points): 18 s on 16 vCPUs (AMD EPYC).", "r²SCAN single point with independent-particle optics (38 atoms, 45 k-points, 273 bands, k·p interpolation between the k-points): 33 s on 16 vCPUs (AMD EPYC).", "r²SCAN single point with independent-particle optics (38 atoms, 45 k-points, 1 k-point for the optics, 100 empty bands): 12 s on 16 vCPUs (AMD EPYC).", "Together these used 17 vCPU-minutes."]}}